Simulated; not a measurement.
{"formula": "RhZr2Te4", "space_group": "C2/m", "property": "electric field gradients and quadrupole couplings", "method": {"name": "r²SCAN+rVV10", "program": "dft", "known_error": "In our tests on 74 crystals, 83 quadrupole couplings of various elements lay typically 10% from the measured ones, and within 25% four times in five, though small ones can be far off."}, "notes": ["The gradients are for atoms at rest. Vzz is the tensor's principal value of largest size. A coupling is the size of eQVzz/h, for the isotope's tabulated quadrupole moment Q (Stone, IAEA, INDC(NDS)-0833, 2021). A site's number counts its element's sites in the structure's order.", "Spin–orbit coupling is left out, which can move the gradients at and beside Te. In our tests it moved some heavy elements' by next to nothing, and Bi's in Bi₂Se₃ by over half."], "caution": "Some of these results are doubtful; see the notes after them.", "values": {"sites": {"Rh": {"Vzz_1e21_V_per_m2": 2.58, "asymmetry": 0.89}, "Zr": {"Vzz_1e21_V_per_m2": -3.33, "asymmetry": 0.27, "Vzz_axis": "at 48° to its shortest bond (to Te)", "isotope": "91Zr", "quadrupole_coupling_size_MHz": 14.2, "highest_NQR_line_MHz": 4.19}, "Te1": {"Vzz_1e21_V_per_m2": 14.0, "asymmetry": 0.2}, "Te2": {"Vzz_1e21_V_per_m2": -17.2, "asymmetry": 0.3}}}, "structure": {"cell": {"a": 14.613, "b": 3.962, "c": 6.794, "beta": 116.84}, "sites": [["Rh", "2a", 0, 0, 0], ["Zr", "4i", 0.2519, 0, 0.2623], ["Te", "4i", 0.1091, 0, 0.4482], ["Te", "4i", 0.385, 0, 0.05]], "relaxed_in": "r²SCAN+rVV10", "starting_structure": "a calculated one from the Alexandria database"}, "ground_state": {"method": "r²SCAN+rVV10", "program": "dft", "energy_above_hull_meV_per_atom": 65, "magnetic_order": "none"}, "notes_on_the_results": {"notes": ["At Rh, Te1 and Te2, a coarser mesh of k-points may change the gradient by up to a quarter, or by 0.04 × 10²¹ V/m² where it is small.", "Where the asymmetry is near 1, Vzz's sign and axis say little."]}, "run_times": {"this_property": ["r²SCAN+rVV10 single point with electric field gradients, 2 runs (7 atoms): 21 s (1,080 k-points) and 30 s (2,304 k-points) on 16 vCPUs (AMD EPYC)."]}}